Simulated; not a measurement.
{"formula": "SrY2Ni9", "space_group": "R-3m", "property": "relaxed structure and formation energy", "method": {"name": "r²SCAN", "program": "dft", "known_error": "On magnetic metals in our tests, it missed measured formation enthalpies by 0.08 eV per atom and volumes by 2% on average. Its competing phases and elements may have used any of our builds. Put on one zero, their energies agreed within 0.13 meV per atom in nine of ten, but about one magnetic run in fifty ended in another state."}, "notes": ["A learned potential took the relaxation's first steps, and DFT finished it. No distortion of lower symmetry was looked for, except any that an order of spins or orbitals brings, so the crystal may be unstable against one.", "The hull is built from a list of measured and predicted phases of these elements, in the same method. Most of those were relaxed by a learned potential and then loosely by DFT, which in a few left the potential's cell as it was.", "In our tests the cohesive energies of 22 transition metals missed by 0.4 eV per atom on average, and a compound carries its elements' errors in proportion.", "The states at the Fermi level are averaged over about 0.1 eV.", "A label such as Ni1 counts that element's sites, in the structure's order.", "Our list of phases has no other structure of this formula, so none was compared."], "caution": "Some of these results are doubtful; see the notes after them.", "structure": {"cell": {"a": 5.01, "c": 24.013}, "sites": [["Sr", "3a", 0, 0, 0], ["Y", "6c", 0, 0, 0.1391], ["Ni", "3b", 0, 0, 0.5], ["Ni", "6c", 0, 0, 0.3325], ["Ni", "18h", 0.1662, 0.8338, 0.2508]], "relaxed_in": "r²SCAN", "before_relaxation": {"source": "a guess, made by putting other elements into a known structure and scaling its cell", "space_group": "R-3m", "cell": {"a": 5.048, "c": 24.218}, "sites": [["Sr", "3a", 0, 0, 0], ["Y", "6c", 0, 0, 0.1418], ["Ni", "3b", 0, 0, 0.5], ["Ni", "6c", 0, 0, 0.3329], ["Ni", "18h", 0.1648, 0.8352, 0.2474]]}}, "values": {"formation_energy_eV_per_atom": -0.204, "energy_above_hull_meV_per_atom": 74, "cohesive_energy_eV_per_atom": 4.53, "band_gap_eV": 0.0, "states_at_fermi_level_per_eV_per_atom": 0.72, "unenhanced_sommerfeld_coefficient_mJ_per_K2_per_mol_of_atoms": 1.7, "density_g_per_cm3": 7.57, "volume_Å3_per_atom": 14.5, "magnetic_order": "ferromagnetic", "kind_of_order_is_decided_in_this_method": true, "net_moment_μB_per_formula_unit": 2.22, "dimensions_of_bonding": 3, "is_polar": false, "nearest_neighbours_Å": {"Ni–Ni": 2.44, "Y–Ni": 2.85, "Sr–Ni": 2.89}, "neighbours": {"Sr": "18 Ni (6 at 2.89 and 12 at 3.19 Å) and 2 Y at 3.34 Å", "Y": "12 Ni (6 at 2.85, 3 at 2.97 and 3 at 3.04 Å), 3 Y at 3.18 Å and 1 Sr at 3.34 Å", "Ni1": "6 Ni at 2.49 Å and 6 Y at 2.97 Å [icosahedron]", "Ni2": "9 Ni (3 at 2.44, 3 at 2.47 and 3 at 2.89 Å) and 3 Sr at 2.89 Å", "Ni3": "7 Ni at 2.44 to 2.51 Å, 3 Y (2 at 2.85 and 1 at 3.04 Å) and 2 Sr at 3.19 Å [icosahedron]"}, "lowest_mixture_of_other_formulas": [{"formula": "YNi5", "space_group": "P6/mmm", "share_of_atoms": 0.583, "formation_energy_eV_per_atom": -0.292, "structure_is_from": "the Materials Project"}, {"formula": "Y5Ni19", "space_group": "R-3m", "share_of_atoms": 0.333, "formation_energy_eV_per_atom": -0.325, "structure_is_by_analogy": true}, {"formula": "Sr", "share_of_atoms": 0.083}], "energy_above_that_mixture_meV_per_atom": 74}, "notes_on_the_results": {"notes": ["The formation energy is relative to fcc Sr (ferromagnetic in r²SCAN, unlike the real metal; the moments lower that metal by about 8 meV per Sr atom), hcp Y (ferromagnetic in r²SCAN, unlike the real metal; the moments lower that metal by about 40 meV per Y atom) and ferromagnetic fcc Ni.", "DFT often gives a metal weak moments that the real one lacks, so this one's may not be real."]}, "run_times": {"relaxation_and_ground_state": ["The learned potential PET-OMat, first guess at the structure, which DFT may not use (12 atoms): 11 s on 4 vCPUs (AMD EPYC).", "r²SCAN single point, 8 runs (12 atoms): from 7 s (196 k-points, light settings) to 58 s (196 k-points, spin-polarised, light settings) on 4 vCPUs, summing to 2.5 min.", "r²SCAN single point, 11 runs (spin-polarised): from 8 s (12 atoms, 196 k-points, light settings) to 55 s (24 atoms, 98 k-points, light settings) on 16 vCPUs, summing to 4.2 min.", "r²SCAN relaxation, 3 runs (spin-polarised): from 10 s (12 atoms, 256 k-points, 5 steps) to 1.8 min (24 atoms, 256 k-points, 4 steps) on 16 vCPUs, summing to 2.3 min.", "r²SCAN single point with band energies (12 atoms, 512 k-points, bands at 150 k-points, spin-polarised): 19 s on 16 vCPUs (AMD EPYC).", "Together these used 2.0 vCPU-hours."]}}